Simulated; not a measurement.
{"formula": "SrCa7Mn6Ti2O23", "space_group": "P1", "property": "Bader charges", "method": {"name": "r²SCAN+U (U = 1.7 eV on Mn and 1.4 eV on Ti), with Bader's analysis of the density", "program": "our DFT code", "known_error": "In our tests on over 100 crystals, our DFT code's and VASP's mean charges of an element differed by 0.01 e in the median, and by about 0.3 e at most, in perchlorates, where our DFT code's match a calculation with all the electrons."}, "notes": ["Sites are numbered by element in the order of the structure's list, and are given only where an element's atoms differ by 0.05 e or more.", "A Bader charge is not an oxidation state: in a salt it's usually smaller, and in an alloy it also counts how the atoms share the space.", "Our own script averages the atoms' charges, and gives any maximum of the density on a bond between two like atoms of a non-metal or metalloid to those atoms.", "Electrons between the atoms, as in an electride, count as an atom's unless the density has a maximum there.", "The remaining notes are on the crystal's structure and ground state.", "r²SCAN+U can choose the wrong magnetic order, or give one to a crystal that really has none."], "caution": "The crystal's structure or ground state is in some doubt; see the notes after the results.", "structure": {"cell": {"a": 7.531, "b": 7.554, "c": 7.613, "alpha": 89.93, "beta": 89.92, "gamma": 89.48}, "sites": [["Sr", "1a", 0.0026, 0.0011, 0.0015], ["Ca", "1a", 0.0203, 0.5184, 0.4859], ["Ca", "1a", 0.0238, 0.024, 0.4926], ["Ca", "1a", 0.5033, 0.4879, 0.0075], ["Ca", "1a", 0.5236, 1.0007, 0.002], ["Ca", "1a", 0.5351, 0.0331, 0.4978], ["Ca", "1a", 0.5596, 0.5092, 0.4986], ["Ca", "1a", 0.9913, 0.4773, 0.0048], ["Mn", "1a", 0.2677, 0.259, 0.2506], ["Mn", "1a", 0.2704, 0.7537, 0.2558], ["Mn", "1a", 0.7648, 0.2575, 0.2508], ["Mn", "1a", 0.7644, 0.7579, 0.2474], ["Mn", "1a", 0.7664, 0.2587, 0.7489], ["Mn", "1a", 0.7689, 0.7565, 0.7504], ["Ti", "1a", 0.2667, 0.2608, 0.7523], ["Ti", "1a", 0.2769, 0.7456, 0.7264], ["O", "1a", 0.0137, 0.2311, 0.7752], ["O", "1a", 0.0162, 0.2304, 0.2272], ["O", "1a", 0.0179, 0.7889, 0.2861], ["O", "1a", 0.0186, 0.7905, 0.7145], ["O", "1a", 0.2303, 0.5086, 0.2028], ["O", "1a", 0.2334, 0.2843, 0.5018], ["O", "1a", 0.2343, 0.5139, 0.8147], ["O", "1a", 0.2996, 1.0001, 0.737], ["O", "1a", 0.298, 0.0052, 0.2864], ["O", "1a", 0.3014, 0.2221, 0.0082], ["O", "1a", 0.3079, 0.6905, 0.5054], ["O", "1a", 0.5136, 0.7316, 0.1924], ["O", "1a", 0.5145, 0.2937, 0.2842], ["O", "1a", 0.5184, 0.2943, 0.7215], ["O", "1a", 0.5193, 0.7234, 0.7994], ["O", "1a", 0.7196, 0.7814, 0.4986], ["O", "1a", 0.73, 0.0079, 0.7772], ["O", "1a", 0.7326, 0.0084, 0.2233], ["O", "1a", 0.7398, 0.2854, 0.9996], ["O", "1a", 0.7884, 0.2259, 0.5002], ["O", "1a", 0.7952, 0.5083, 0.2791], ["O", "1a", 0.8045, 0.5081, 0.7132], ["O", "1a", 0.8145, 0.7301, 0.9986]], "relaxed_in": "r²SCAN+U (U = 1.7 eV on Mn and 1.4 eV on Ti)", "starting_structure": "a calculated one from the Alexandria database"}, "values": {"mean_charges_e": {"Sr": 1.59, "Ca": 1.6, "Mn": 1.93, "Ti": 2.32, "O": -1.26}, "charges_of_unlike_sites_e": {"Mn1": 2.0, "Mn2": 1.72, "Mn3": 1.95, "Mn4": 1.96, "Mn5": 1.98, "Mn6": 1.99, "Ti1": 2.37, "Ti2": 2.27, "O1": -1.27, "O2": -1.25, "O3": -1.27, "O4": -1.29, "O5": -1.25, "O6": -1.28, "O7": -1.32, "O8": -1.35, "O9": -1.27, "O10": -1.27, "O11": -1.24, "O12": -1.26, "O13": -1.23, "O14": -1.28, "O15": -1.27, "O16": -1.24, "O17": -1.24, "O18": -1.25, "O19": -1.26, "O20": -1.25, "O21": -1.25, "O22": -1.23, "O23": -1.23}, "mean_basin_volumes_Å3": {"Sr": 15.4, "Ca": 11.3, "Mn": 7.2, "Ti": 7.2, "O": 12.2}}, "ground_state": {"method": "r²SCAN+U", "program": "our DFT code", "energy_above_hull_meV_per_atom": 41, "magnetic_order": "ferromagnetic", "kind_of_order_is_decided_in_this_method": false}, "notes_on_the_results": {"notes": ["The remaining notes are on the crystal's structure and ground state.", "The magnetic order is undecided, since the lowest states are too close to rank with confidence.", "The ground state's Fermi level lies about 0.7 eV above a gap of about 0.3 eV, with 1 electron between them for every 39 atoms.", "The crystal comes out as a metal with its U, which suits insulators: a U favours moments, and an order of charges or orbitals that would open a gap can be missed."]}, "run_times": {"this_property": ["Our DFT code, r²SCAN+U single point with Bader charges (39 atoms, 200 k-points, spin-polarised): 5.0 min on 16 vCPUs (AMD EPYC)."]}}